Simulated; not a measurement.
{"formula": "Zr3Al", "space_group": "Pm-3m", "property": "relaxed structure and ground state", "method": {"name": "r²SCAN+D4", "program": "dft", "in_general": "The crystal is relaxed with density functional theory in a plane-wave PAW code, using r²SCAN+D4, with spin. That is r²SCAN, a meta-GGA functional, with the D4 correction for dispersion forces. DFT starts from a learned potential's guess (PET-MAD or PET-OMat) where that lies near the starting structure, and from the starting structure too where the guess goes far. A few collinear magnetic orders are tried wherever a moment survives, and the relaxation keeps the starting symmetry unless such an order lowers it. All this is at 0 K, for perfectly ordered crystals, without zero-point energy, spin–orbit coupling or a Hubbard U. D4 adds an attraction between pairs of atoms, whose strength goes by their elements, their numbers of neighbours and their estimated charges, and a term for triples. For many elements the pairs' strength can change abruptly with the number of neighbours, which put steps of up to 40 meV per atom in the energies of their measured crystals as we scaled the cells. Such steps turned up with Be, Na, Mg, K, Ca, Cr, Mn, Fe, Co, Ni, Rb, Sr, Tc, Ru, Pd, In, Sn, Cs, Ba, Eu, Re, Os, Tl and Pb, though seldom with some of them. Smaller ones, of up to about 7 meV per atom, also turned up with some of the other elements, most often Mo and W."}, "values": {"volume_Å3_per_atom": 20.85, "density_g_per_cm3": 5.99, "formation_energy_eV_per_atom": -0.307, "band_gap_eV": 0.0, "magnetic_order": "none"}, "structure": {"cell": {"a": 4.369}, "sites": [["Zr", "3c", 0, 0.5, 0.5], ["Al", "1a", 0, 0, 0]], "relaxed_in": "r²SCAN+D4", "starting_structure": "a calculated one from the Materials Project", "before_relaxation": {"space_group": "Pm-3m", "cell": {"a": 4.377}, "sites": [["Zr", "3c", 0, 0.5, 0.5], ["Al", "1a", 0, 0, 0]]}}, "notes_on_the_results": {"notes": ["Relaxed Zr₃Al: space group Pm-3m, 4 atoms in the primitive cell, 20.85 Å³ per atom, 5.99 g/cm³", "Neighbours: Zr has 8 Zr at 3.09 Å and 4 Al at 3.09 Å [cuboctahedron]. Al has 12 Zr at 3.09 Å [cuboctahedron].", "Formation energy: −0.307 eV per atom, from ω-Zr (space group P6/mmm; r²SCAN+D4 puts this form 13 meV per atom lower than hcp Zr) and fcc Al (space group Fm-3m).", "Magnetism: no moments. No lower state came from starting with parallel or opposed spins.", "Band gap (r²SCAN+D4): none, so it is a metal. The density of states at the Fermi level, averaged over about 0.1 eV, is 0.68 per eV per atom."]}, "run_times": {"this_calculation": ["r²SCAN+D4 single point, 10 runs: from 3 s (4 atoms, 500 k-points, light settings) to 20 s (8 atoms, 216 k-points, spin-polarised, light settings) on 4 vCPUs, summing to 95 s.", "r²SCAN+D4 relaxation, 2 runs (4 atoms): 9 s (500 k-points, 5 steps) and 12 s (2,916 k-points, 4 steps) on 4 vCPUs (Intel Xeon).", "r²SCAN+D4 single point with band energies (4 atoms, 9×9×9 k-mesh, bands at 118 k-points): 6 s on 4 vCPUs (Intel Xeon).", "Together these used 8.1 vCPU-minutes."]}}